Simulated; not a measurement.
{"formula": "PtZn2Ga", "space_group": "P6_3/mmc", "property": "Bader charges", "method": {"name": "r²SCAN, with Bader's analysis of the density", "program": "our DFT code", "known_error": "In our tests on over 100 crystals, our DFT code's and VASP's mean charges of an element differed by 0.01 e in the median, and by about 0.3 e at most, in perchlorates, where our DFT code's match a calculation with all the electrons."}, "notes": ["A Bader charge is not an oxidation state: in a salt it's usually smaller, and in an alloy it also counts how the atoms share the space.", "Our own script averages the atoms' charges, and gives any maximum of the density on a bond between two like atoms of a non-metal or metalloid to those atoms.", "Electrons between the atoms, as in an electride, count as an atom's unless the density has a maximum there.", "The values leave out spin–orbit coupling."], "values": {"mean_charges_e": {"Pt": -1.42, "Zn": 0.43, "Ga": 0.56}, "mean_basin_volumes_Å3": {"Pt": 21.9, "Zn": 13.3, "Ga": 14.1}}, "structure": {"cell": {"a": 4.242, "c": 8.019}, "sites": [["Pt", "2c", "1/3", "2/3", 0.25], ["Zn", "4f", "1/3", "2/3", 0.5755], ["Ga", "2b", 0, 0, 0.25]], "relaxed_in": "r²SCAN", "starting_structure": "a calculated one from the Alexandria database"}, "ground_state": {"method": "r²SCAN", "program": "our DFT code", "energy_above_hull_meV_per_atom": 2, "magnetic_order": "none"}, "run_times": {"this_property": ["Our DFT code, r²SCAN single point with Bader charges (8 atoms, 864 k-points): 26 s on 4 vCPUs (AMD EPYC)."]}}